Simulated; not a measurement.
{"formula": "V5CrMn6", "space_group": "Immm", "property": "magnetic ground state among collinear orders", "method": {"name": "r²SCAN", "program": "dft", "known_error": "On metals of V to Ni other than oxides and halides in our tests, it told rightly whether a magnet has a net moment or is an antiferromagnet in 82 of 96, made strong magnets' net moments 14% too large on average, and gave moments to 13 of 22 that have no magnetic order. Its competing phases and elements may have used any of our builds. Put on one zero, their energies agreed within 0.13 meV per atom in nine of ten, but about one magnetic run in fifty ended in another state."}, "notes": ["The moments are spins alone, and a site's is that within a sphere whose radius is about 0.4 of its atom's shortest bond.", "A label such as V1 counts that element's sites, in the structure's order.", "The polarisation is averaged over about 0.1 eV.", "Moments that are too large can reverse the polarisation's sign, as they do in iron.", "In our tests r²SCAN made most magnetic metals' net moments too large, a few by over half. A weak moment can be several times too large, and even a large one may not be real.", "r²SCAN's large moments on V made several metals' volumes over 5% too large in our tests."], "caution": "Some of these results are doubtful; see the notes after them.", "values": {"magnetic_order": "ferrimagnetic", "kind_of_order_is_decided_in_this_method": true, "net_moment_μB_per_formula_unit": 1.39, "magnetisation_T": 0.1, "site_moments_μB": {"V1": -2.06, "V2": -2.08, "V3": -2.08, "Cr": -3.0, "Mn1": 2.94, "Mn2": 2.89}, "spin_polarisation_at_fermi_level_percent": 32, "list_of_orders": [{"order": "the ground state's order (spins opposed in all of the Mn1–V1 pairs at 2.59 Å, all of the Mn2–V3 pairs at 2.59 Å and all of the Cr–Mn1 pairs at 2.61 Å)", "energy_meV_per_magnetic_atom": 0}, {"order": "Cr and Mn opposed to V (spins opposed in all of the Mn1–V1 pairs at 2.59 Å, all of the Mn2–V3 pairs at 2.59 Å and none of the Cr–Mn1 pairs at 2.61 Å)", "energy_meV_per_magnetic_atom": 120}, {"order": "spins opposed in all of the Mn1–V1 pairs at 2.59 Å, 2/3 of the Mn2–V3 pairs at 2.59 Å and all of the Cr–Mn1 pairs at 2.61 Å", "energy_meV_per_magnetic_atom": 189}]}, "structure": {"cell": {"a": 4.235, "b": 6.004, "c": 12.709}, "sites": [["V", "2a", 0, 0, 0], ["V", "4i", 0, 0, 0.3353], ["V", "4j", 0.5, 0, 0.1671], ["Cr", "2d", 0.5, 0, 0.5], ["Mn", "4h", 0, 0.2532, 0.5], ["Mn", "8l", 0, 0.2485, 0.1677]], "relaxed_in": "r²SCAN", "starting_structure": "a calculated one from the Alexandria database"}, "ground_state": {"method": "r²SCAN", "program": "dft", "energy_above_hull_meV_per_atom": 0}, "notes_on_the_results": {"notes": ["By their coarse meshes of k-points, the list's energies can be several meV off.", "Spins are opposed in all of the Mn1–V1 pairs at 2.58 Å and in all of the Mn1–V2 pairs at 2.59 Å.", "This is the lowest state found from 67 collinear starts. The list's distances and energies, per V or Cr or Mn atom, are from rougher runs with fewer k-points, on the structure relaxed from parallel spins. Some spins of a parallel start turned over by themselves, so there is no relaxed parallel state to compare with."]}}